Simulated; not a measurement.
{"formula": "SrPdBr4", "space_group": "I-4m2", "property": "band gap", "method": {"name": "HSE06, without phonons or spin–orbit coupling, but for the values that name the coupling", "program": "dft", "known_error": "In our tests on nine compounds of Pd, Pt or Ir without moments, none an oxide, fluoride or chloride, HSE06 missed the measured gap by 0.3 eV on average, either way."}, "notes": ["Coordinates of k are in the reciprocal axes of the conventional cell."], "structure": {"cell": {"a": 7.159, "c": 7.584}, "sites": [["Sr", "2a", 0, 0, 0], ["Pd", "2c", 0, 0.5, 0.25], ["Br", "8h", 0.2416, 0.7416, 0.25]], "relaxed_in": "r²SCAN+rVV10", "starting_structure": "a calculated one from the Alexandria database"}, "values": {"band_gap_eV": 2.19, "gap_type": "indirect", "valence_top_at": "zone-boundary point k = (0, 0, 1)", "conduction_bottom_at": "zone-boundary point k = (0.5, 0.5, 0.5)", "least_direct_gap_eV": 2.26, "least_direct_gap_at": "zone-boundary point k = (0.5, 0.5, 0)", "band_gap_with_spin_orbit_eV": 2.15}, "ground_state": {"method": "r²SCAN+rVV10", "program": "dft", "energy_above_hull_meV_per_atom": 78, "band_gap_eV": 1.14, "magnetic_order": "none"}, "notes_on_the_results": {"notes": ["The gap with spin–orbit coupling is HSE06's, less the 0.04 eV that the coupling takes from the gap in r²SCAN on this structure."]}, "run_times": {"this_property": ["HSE06 single point with band energies (6 atoms, 5×5×5 k-mesh, bands at 4 k-points): 30 s on 16 vCPUs (Intel Xeon).", "r²SCAN single point, 2 runs (6 atoms): 7 s (75 k-points) and 12 s (192 k-points) on 4 vCPUs (Intel Xeon).", "r²SCAN single point with band energies, 2 runs (6 atoms, 75 k-points): 9 s (bands at 11 k-points) and 18 s (bands at 37 k-points) on 4 vCPUs (Intel Xeon).", "r²SCAN+SOC single point with band energies (6 atoms, 75 k-points, with a search for the band edges over many further k-points): 20 s on 16 vCPUs (Intel Xeon).", "Together these used 16 vCPU-minutes.", "Of these, the runs added for a study of the band edges with spin–orbit coupling (methods run: r²SCAN, r²SCAN+SOC) used 8.4 vCPU-minutes.", "A calculation may also rest on runs that weren't added for it."]}}